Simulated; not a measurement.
{"formula": "Bi2PaMoO8", "space_group": "Cmmm", "property": "relaxed structure and formation energy", "method": {"name": "r²SCAN", "program": "dft", "known_error": "On compounds of Pa to Cm in our tests, with or without rVV10, it missed over 50 measured formation enthalpies by 0.07 to 0.08 eV per atom and 147 volumes by 2.2% on average. Its competing phases and elements may have used any of our builds. Put on one zero, their energies agreed within 0.13 meV per atom in nine of ten, but about one magnetic run in fifty ended in another state."}, "notes": ["A learned potential took the relaxation's first steps, and DFT finished it. No distortion of lower symmetry was looked for, except any that an order of spins or orbitals brings, so the crystal may be unstable against one.", "The values with spin–orbit coupling rest on a further run, with no atom moved and the spins started along c. All the others leave it out. With Pa to Cm we haven't tested the coupling's effect on the formation energy against measurement, and it can differ much between functionals and between programs.", "The hull is built from a list of measured and predicted phases of these elements, in the same method. Most of those were relaxed by a learned potential and then loosely by DFT, which in a few left the potential's cell as it was.", "In our tests the cohesive energies of 22 transition metals missed by 0.4 eV per atom on average, and a compound carries its elements' errors in proportion.", "In our tests the cohesive energies of Th to Cm missed by up to 1 eV per atom.", "Without spin–orbit coupling, which lowers free atoms of Tl, Pb, Bi and Po, the cohesive energy is too high.", "A label such as O1 counts that element's sites, in the structure's order.", "Our list of phases has no other structure of this formula, so none was compared.", "Few compounds of Pa have been made, so a missing competing phase is likelier than usual.", "Protactinium has no stable isotope, so this crystal is radioactive.", "Its gap is called direct or indirect in the zone of the magnetic cell, which is twice as large as the crystal's primitive cell and folds its bands.", "With spin–orbit coupling a gap in r²SCAN is usually too narrow, so it needn't be nearer the real one than the gap without.", "r²SCAN can choose the wrong magnetic order, or give one to a crystal that really has none."], "caution": "Some of these results are doubtful; see the notes after them.", "values": {"formation_energy_eV_per_atom": -2.2, "energy_above_hull_meV_per_atom": 141, "cohesive_energy_eV_per_atom": 5.47, "band_gap_eV": 0.83, "gap_is_direct": false, "least_direct_gap_eV": 0.95, "density_g_per_cm3": 7.97, "volume_Å3_per_atom": 15.15, "magnetic_order": "antiferromagnetic", "kind_of_order_is_decided_in_this_method": true, "net_moment_μB_per_formula_unit": 0.0, "formation_energy_with_spin_orbit_eV_per_atom": -2.125, "band_gap_with_spin_orbit_eV": 0.71, "dimensions_of_bonding": 3, "is_polar": false, "nearest_neighbours_Å": {"Mo–O": 1.83, "Pa–O": 2.17, "Bi–O": 2.24}, "neighbours": {"Bi": "6 O (2 at 2.24, 2 at 2.36 and 2 at 2.48 Å) and 1 Bi at 3.30 Å [BiO₆ octahedron, uneven bonds, angles 80 to 97°]", "Pa": "6 O (4 at 2.17 and 2 at 2.24 Å) [PaO₆ octahedron, angles 74 to 106°]", "Mo": "6 O (2 at 1.83 and 4 at 2.10 Å, the nearest two 180° apart) [MoO₆ octahedron, uneven bonds, angles 77 to 103°]", "O1": "2 Bi at 2.24 Å and 1 Pa at 2.24 Å", "O2": "1 Mo at 1.83 Å and 2 Bi at 2.48 Å", "O3": "1 Mo at 2.10 Å, 1 Pa at 2.17 Å and 1 Bi at 2.36 Å"}, "shortest_distances_of_other_pairs_Å": {"Pa–Mo": 3.37}, "lowest_mixture_of_other_formulas": [{"formula": "BiPaO4", "space_group": "R-3m", "share_of_atoms": 0.5, "formation_energy_eV_per_atom": -2.845, "structure_is_from": "our own calculations"}, {"formula": "Bi2MoO6", "space_group": "Pca2_1", "share_of_atoms": 0.375, "formation_energy_eV_per_atom": -1.745, "structure_is_from": "the Materials Project"}, {"formula": "MoO2", "space_group": "P2_1/c", "share_of_atoms": 0.125, "formation_energy_eV_per_atom": -2.11, "structure_is_from": "the Materials Project"}], "energy_above_that_mixture_meV_per_atom": 141}, "structure": {"cell": {"a": 7.361, "b": 7.333, "c": 6.738}, "sites": [["Bi", "4k", 0, 0, 0.255], ["Pa", "2b", 0.5, 0, 0], ["Mo", "2c", 0.5, 0, 0.5], ["O", "4g", 0.1952, 0, 0], ["O", "4h", 0.2513, 0, 0.5], ["O", "8n", 0, 0.3217, 0.2571]], "relaxed_in": "r²SCAN", "before_relaxation": {"source": "a calculated one from the Alexandria database", "space_group": "Cmmm", "cell": {"a": 7.376, "b": 7.411, "c": 6.831}, "sites": [["Bi", "4k", 0, 0, 0.255], ["Pa", "2b", 0.5, 0, 0], ["Mo", "2c", 0.5, 0, 0.5], ["O", "4g", 0.1996, 0, 0], ["O", "4h", 0.2451, 0, 0.5], ["O", "8n", 0, 0.322, 0.257]]}}, "notes_on_the_results": {"notes": ["Through its 6 O, Bi shares edges with 2 Bi, and corners with 4 Pa and 4 Mo. Through its 6 O, Pa shares edges with 2 Mo, and corners with 8 Bi. Through its 6 O, Mo shares edges with 2 Pa, and corners with 8 Bi.", "The formation energy is relative to rhombohedral Bi, tetragonal Pa, bcc Mo and O₂ molecules.", "Spin–orbit coupling changes the gap by at most a third, and on average narrows the direct gaps by under a third of the least one, so the bands are taken not to be inverted by it.", "Without a U, the gap in r²SCAN of a compound with moments on an open d shell can be several times too narrow."]}, "run_times": {"relaxation_and_ground_state": ["The learned potential PET-MAD, first guess at the structure, which DFT may not use (12 atoms): 10 s on 4 vCPUs (Intel Xeon).", "r²SCAN single point, 9 runs: from 13 s (12 atoms, 72 k-points, light settings) to 42 s (12 atoms, 216 k-points, spin-polarised) on 4 vCPUs (Intel Xeon), summing to 4.5 min.", "r²SCAN single point, 4 runs (spin-polarised): from 12 s (24 atoms, 32 k-points, light settings) to 26 s (24 atoms, 108 k-points) on 16 vCPUs (Intel Xeon), summing to 76 s.", "r²SCAN relaxation (12 atoms, 96 k-points, spin-polarised, 7 steps): 13 s on 16 vCPUs (Intel Xeon).", "r²SCAN single point with band energies, 3 runs (24 atoms, spin-polarised): from 22 s (36 k-points, bands at 15 k-points) to 76 s (108 k-points, bands at 126 k-points) on 16 vCPUs (Intel Xeon), summing to 2.7 min.", "r²SCAN+SOC single point with band energies, 2 runs (24 atoms, 36 k-points): 46 s (with a search for the band edges over many further k-points) and 82 s (bands at 15 k-points) on 16 vCPUs (Intel Xeon).", "Together these used 2.0 vCPU-hours."]}}